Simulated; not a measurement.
{"formula": "MgTiPtZn", "space_group": "F-43m", "property": "relaxed structure and formation energy", "method": {"name": "r²SCAN", "program": "dft", "known_error": "On alloys and other crystals with few anions or none in our tests, it missed measured formation enthalpies by 0.05 eV per atom and volumes by 1.5% on average. Its competing phases and elements may have used any of our builds. Put on one zero, their energies agreed within 0.13 meV per atom in nine of ten, but about one magnetic run in fifty ended in another state."}, "notes": ["A learned potential took the relaxation's first steps, and DFT finished it. No distortion of lower symmetry was looked for, except any that an order of spins or orbitals brings, so the crystal may be unstable against one.", "The values with spin–orbit coupling rest on a further run, with no atom moved. All the others leave it out.", "The hull is built from a list of measured and predicted phases of these elements, in the same method. Most of those were relaxed by a learned potential and then loosely by DFT, which in a few left the potential's cell as it was.", "In our tests the cohesive energies of 22 transition metals missed by 0.4 eV per atom on average, and a compound carries its elements' errors in proportion.", "The formation energy is relative to hcp Mg, ω-Ti (lower in r²SCAN than its usual form), fcc Pt and hcp Zn.", "Our list of phases has no other structure of this formula, so none was compared.", "In an intermetallic compound, boride, carbide or silicide of a transition metal, the gap in r²SCAN can be too wide as well as too narrow."], "caution": "Some of these results are doubtful; see the notes after them.", "structure": {"cell": {"a": 6.234}, "sites": [["Mg", "4a", 0, 0, 0], ["Ti", "4c", 0.25, 0.25, 0.25], ["Pt", "4b", 0.5, 0.5, 0.5], ["Zn", "4d", 0.75, 0.75, 0.75]], "relaxed_in": "r²SCAN", "before_relaxation": {"source": "a calculated one from the Open Quantum Materials Database", "space_group": "F-43m", "cell": {"a": 6.273}, "sites": [["Mg", "4a", 0, 0, 0], ["Ti", "4c", 0.25, 0.25, 0.25], ["Pt", "4b", 0.5, 0.5, 0.5], ["Zn", "4d", 0.75, 0.75, 0.75]]}}, "values": {"formation_energy_eV_per_atom": -0.593, "energy_above_hull_meV_per_atom": 64, "cohesive_energy_eV_per_atom": 3.98, "band_gap_eV": 0.64, "gap_is_direct": false, "least_direct_gap_eV": 1.34, "density_g_per_cm3": 9.12, "volume_Å3_per_atom": 15.15, "magnetic_order": "none", "formation_energy_with_spin_orbit_eV_per_atom": -0.59, "band_gap_with_spin_orbit_eV": 0.59, "least_direct_gap_with_spin_orbit_eV": 1.24, "dimensions_of_bonding": 3, "is_polar": false, "nearest_neighbours_Å": {"Mg–Zn": 2.7, "Ti–Pt": 2.7}, "neighbours": {"Mg": "4 Zn at 2.70 Å, 4 Ti at 2.70 Å and 6 Pt at 3.12 Å", "Ti": "4 Pt at 2.70 Å, 4 Mg at 2.70 Å and 6 Zn at 3.12 Å", "Pt": "4 Ti at 2.70 Å, 4 Zn at 2.70 Å and 6 Mg at 3.12 Å", "Zn": "4 Mg at 2.70 Å, 4 Pt at 2.70 Å and 6 Ti at 3.12 Å"}, "lowest_mixture_of_other_formulas": [{"formula": "Mg3TiPt2", "space_group": "Fd-3m", "share_of_atoms": 0.5, "formation_energy_eV_per_atom": -0.777, "structure_is_by_analogy": true}, {"formula": "TiZn2", "space_group": "P6_3/mmc", "share_of_atoms": 0.25, "formation_energy_eV_per_atom": -0.29, "structure_is_from": "the Materials Project"}, {"formula": "TiPtZn", "space_group": "Cmcm", "share_of_atoms": 0.25, "formation_energy_eV_per_atom": -0.786, "structure_is_by_analogy": true}], "energy_above_that_mixture_meV_per_atom": 64}, "notes_on_the_results": {"notes": ["With a gap as narrow as this crystal's, r²SCAN can put the wrong valley lowest, as it does in Ge.", "No moments survive from a start with parallel spins.", "The band gap is indirect, from L to X. The least direct gap lies at X."]}, "run_times": {"relaxation_and_ground_state": ["The learned potential PET-MAD, first guess at the structure, which DFT may not use (4 atoms): 13 s on 4 vCPUs (AMD EPYC).", "r²SCAN single point, 4 runs (4 atoms): from 4 s (5×5×5 k-mesh, spin-polarised) to 9 s (864 k-points) on 4 vCPUs (Intel Xeon), summing to 27 s.", "r²SCAN relaxation (4 atoms, 7×7×7 k-mesh, 5 steps): 6 s on 4 vCPUs (Intel Xeon).", "r²SCAN single point with band energies, 2 runs (4 atoms, 7×7×7 k-mesh): 5 s (bands at 6 k-points) and 7 s (bands at 74 k-points) on 4 vCPUs (Intel Xeon).", "r²SCAN+SOC single point with band energies (4 atoms, 6×6×6 k-mesh, bands at 9 k-points): 8 s on 4 vCPUs (Intel Xeon).", "Together these used 4.4 vCPU-minutes."]}}